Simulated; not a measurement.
{"formula": "RbAg2ZnF5", "space_group": "Immm", "property": "spin–orbit splittings at the band edges", "method": {"name": "r²SCAN with spin–orbit coupling", "program": "dft", "known_error": "In our tests on 11 semiconductors with no atom heavier than tellurium, r²SCAN's split-off energies were typically 5% under the measured ones (in Carrier and Wei, arXiv:cond-mat/0403409), while its gaps are usually too narrow, and its spin splittings have had only one test against measurement (Sakano et al., arXiv:1205.3005)."}, "notes": ["The bands, and so the gap, were made self-consistent with spin–orbit coupling, with no atom moved.", "The crystal has an inversion, which with time reversal keeps every level twofold, so no band's spins are split.", "Coordinates of k are in the reciprocal axes of the conventional cell.", "The remaining notes are on the crystal's structure and ground state.", "r²SCAN puts Cu's and Ag's filled d levels too high, so such a compound's gap is typically 1 to 2 eV too narrow, and can close."], "values": {"r²SCAN_gap_without_the_coupling_eV": 1.97, "r²SCAN_gap_with_the_coupling_eV": 1.9, "valence_top_at": "zone-boundary point k = (0.5, 0, 0.5)", "conduction_bottom_at": "Γ", "valence_spin_splitting_meV": 0, "valence_spin_splitting_coefficient_α_eV_Å": 0, "conduction_spin_splitting_meV": 0, "conduction_spin_splitting_coefficient_α_eV_Å": 0}, "structure": {"cell": {"a": 4.001, "b": 5.955, "c": 11.45}, "sites": [["Rb", "2a", 0, 0, 0], ["Ag", "4j", 0.5, 0, 0.2822], ["Zn", "2c", 0.5, 0.5, 0], ["F", "2d", 0.5, 0, 0.5], ["F", "8l", 0, 0.2348, 0.3719]], "relaxed_in": "r²SCAN", "starting_structure": "a calculated one from the Alexandria database"}, "ground_state": {"method": "r²SCAN", "program": "dft", "energy_above_hull_meV_per_atom": 39, "magnetic_order": "none"}, "notes_on_the_results": {"notes": ["Without the coupling, neither edge is a threefold level that lies clear of the other bands, so no split-off energy is given."]}, "run_times": {"this_property": ["r²SCAN+SOC single point with band energies (9 atoms, 64 k-points, with a search for the band edges over many further k-points): 5 s on 16 vCPUs (AMD EPYC)."]}}